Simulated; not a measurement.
{"formula": "HoP3O9", "space_group": "Cc", "property": "band gap", "method": {"name": "HSE06, without phonons or spin–orbit coupling", "program": "our DFT code"}, "notes": ["HSE06's band edges were sought on its k-mesh, at points where the ground state's bands lie at or near their edges, and where its own levels pointed to a narrower gap. So a place that symmetry doesn't fix is usually taken from those bands, and is only rough.", "Real 4f levels can lie within the gap, and absorb light below it.", "Coordinates of k are in the reciprocal axes of the conventional cell.", "The remaining notes are on the crystal's structure and ground state.", "Ho is calculated as trivalent, with its 4f electrons held in the core, so their moment and levels are left out. Its PAW file is pslibrary's, regenerated with an added f projector that was set by agreement with VASP."], "structure": {"cell": {"a": 14.166, "b": 6.722, "c": 10.048, "beta": 127.6}, "sites": [["Ho", "4a", 0, 0.2332, 0], ["P", "4a", 0.1513, 0.4119, 0.8345], ["P", "4a", 0.2574, 0.0808, 0.7736], ["P", "4a", 0.3478, 0.3949, 0.6632], ["O", "4a", 0.0665, 0.3193, 0.8571], ["O", "4a", 0.1023, 0.4887, 0.1719], ["O", "4a", 0.136, 0.0112, 0.631], ["O", "4a", 0.2289, 0.4283, 0.4782], ["O", "4a", 0.2498, 0.2518, 0.8772], ["O", "4a", 0.3187, 0.1845, 0.7014], ["O", "4a", 0.344, 0.0683, 0.3974], ["O", "4a", 0.3612, 0.4526, 0.2813], ["O", "4a", 0.4499, 0.3696, 0.6586]], "relaxed_in": "r²SCAN", "starting_structure": "a guess, made by putting other elements into another crystal's structure, and relaxing or resizing it with learned potentials"}, "values": {"band_gap_eV": 7.64, "gap_type": "indirect", "valence_top_at": "near k = (0.51, 0, −0.67)", "conduction_bottom_at": "Γ", "least_direct_gap_eV": 7.69, "least_direct_gap_at": "Γ"}, "ground_state": {"method": "r²SCAN", "program": "our DFT code", "energy_above_hull_meV_per_atom": 0, "band_gap_eV": 6.47, "magnetic_order_without_4f_moments": "none"}, "notes_on_the_results": {"on_the_method": {"known_error": "In our tests on 19 crystals other than halides to which it gave over 6 eV, HSE06 missed the measured gap, mostly an edge of absorption, by 0.65 eV on average, and was usually too narrow."}}, "run_times": {"this_property": ["Our DFT code, HSE06 single point with band energies (26 atoms, 18 k-points, bands at 6 k-points): 3.3 min on 16 vCPUs (Intel Xeon)."]}}